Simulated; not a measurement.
{"formula": "(NH4)2Ge7O15", "space_group": "C2/c", "property": "spin–orbit splittings at the band edges", "method": {"name": "r²SCAN with spin–orbit coupling", "program": "dft", "known_error": "In our tests on 11 semiconductors with no atom heavier than tellurium, r²SCAN's split-off energies were typically 5% under the measured ones (in Carrier and Wei, arXiv:cond-mat/0403409), while its gaps are usually too narrow, and its spin splittings have had only one test against measurement (Sakano et al., arXiv:1205.3005)."}, "notes": ["The bands, and so the gap, were made self-consistent with spin–orbit coupling, with no atom moved.", "The crystal has an inversion, which with time reversal keeps every level twofold, so no band's spins are split.", "The remaining notes are on the crystal's structure and ground state.", "The gap in r²SCAN is typically 20 to 30% too narrow, by our tests."], "values": {"r²SCAN_gap_without_the_coupling_eV": 3.68, "r²SCAN_gap_with_the_coupling_eV": 3.68, "valence_top_at": "Γ", "conduction_bottom_at": "Γ", "valence_spin_splitting_meV": 0, "valence_spin_splitting_coefficient_α_eV_Å": 0, "conduction_spin_splitting_meV": 0, "conduction_spin_splitting_coefficient_α_eV_Å": 0}, "structure": {"cell": {"a": 13.073, "b": 7.295, "c": 15.207, "beta": 103.61}, "sites": [["N", "8f", 0.0447, 0.1256, 0.429], ["H", "8f", 0.034, 0.1534, 0.0784], ["H", "8f", 0.061, 0.0122, 0.9197], ["H", "8f", 0.0729, 0.2066, 0.3848], ["H", "8f", 0.0851, 0.1609, 0.4934], ["Ge", "4c", 0.25, 0.25, 0], ["Ge", "8f", 0.0448, 0.3976, 0.8532], ["Ge", "8f", 0.1836, 0.4507, 0.6238], ["Ge", "8f", 0.2403, 0.0254, 0.663], ["O", "4e", 0, 0.7182, 0.25], ["O", "8f", 0.0549, 0.4722, 0.1171], ["O", "8f", 0.1066, 0.2385, 0.9312], ["O", "8f", 0.1273, 0.4209, 0.3336], ["O", "8f", 0.1595, 0.2091, 0.6154], ["O", "8f", 0.1975, 0.1691, 0.0999], ["O", "8f", 0.2252, 0.0085, 0.2735], ["O", "8f", 0.2324, 0.493, 0.0317]], "relaxed_in": "r²SCAN", "starting_structure": "a calculated one from the Materials Project"}, "ground_state": {"method": "r²SCAN", "program": "dft", "energy_above_hull_meV_per_atom": 2, "magnetic_order": "none"}, "notes_on_the_results": {"notes": ["Without the coupling, neither edge is a threefold level that lies clear of the other bands, so no split-off energy is given."]}, "run_times": {"this_property": ["r²SCAN+SOC single point with band energies (64 atoms, 15 k-points, with a search for the band edges over many further k-points): 49 s on 16 vCPUs (AMD EPYC)."]}}